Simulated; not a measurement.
{"formula": "Zr5GaSb3", "space_group": "P6_3/mcm", "property": "relaxed structure and formation energy", "method": {"name": "r²SCAN", "program": "dft", "known_error": "On compounds other than oxides and halides in our tests, it missed measured formation enthalpies by 0.06 eV per atom and volumes by 1.6% on average. Its competing phases and elements may have used any of our builds. Put on one zero, their energies agreed within 0.13 meV per atom in nine of ten, but about one magnetic run in fifty ended in another state."}, "notes": ["A learned potential took the relaxation's first steps, and DFT finished it. No distortion of lower symmetry was looked for, except any that an order of spins or orbitals brings, so the crystal may be unstable against one.", "The values with spin–orbit coupling rest on a further run, with no atom moved. All the others leave it out.", "The hull is built from a list of measured and predicted phases of these elements, in the same method. Most of those were relaxed by a learned potential and then loosely by DFT, which in a few left the potential's cell as it was.", "In our tests the cohesive energies of 22 transition metals missed by 0.4 eV per atom on average, and a compound carries its elements' errors in proportion.", "The states at the Fermi level are averaged over about 0.1 eV.", "A label such as Zr1 counts that element's sites, in the structure's order.", "The formation energy is relative to ω-Zr (lower in r²SCAN than its usual form), α-Ga and rhombohedral Sb.", "Our list of phases has no other structure of this formula, so none was compared."], "values": {"formation_energy_eV_per_atom": -0.873, "energy_above_hull_meV_per_atom": 0, "cohesive_energy_eV_per_atom": 5.2, "band_gap_eV": 0.0, "states_at_fermi_level_per_eV_per_atom": 0.38, "unenhanced_sommerfeld_coefficient_mJ_per_K2_per_mol_of_atoms": 0.9, "density_g_per_cm3": 7.78, "volume_Å3_per_atom": 21.13, "magnetic_order": "none", "formation_energy_with_spin_orbit_eV_per_atom": -0.873, "band_gap_with_spin_orbit_eV": 0.0, "states_at_fermi_level_with_spin_orbit_per_eV_per_atom": 0.36, "dimensions_of_bonding": 3, "is_polar": false, "nearest_neighbours_Å": {"Zr–Ga": 2.73, "Zr–Zr": 2.92, "Zr–Sb": 2.98}, "neighbours": {"Zr1": "8 Zr (2 at 2.92 and 6 at 3.53 Å) and 6 Sb at 3.05 Å", "Zr2": "2 Ga at 2.73 Å, 5 Sb (1 at 2.98, 2 at 2.99 and 2 at 3.11 Å) and 8 Zr (4 at 3.53 and 4 at 3.73 Å)", "Ga": "6 Zr at 2.73 Å and 2 Ga at 2.92 Å", "Sb": "9 Zr at 2.98 to 3.11 Å and 2 Sb at 3.49 Å"}, "shortest_distances_of_other_pairs_Å": {"Ga–Sb": 3.68}, "lowest_mixture_of_other_formulas": [{"formula": "Zr10GaSb6", "space_group": "P-31m", "share_of_atoms": 0.756, "formation_energy_eV_per_atom": -0.834, "structure_is_by_analogy": true}, {"formula": "ZrSb", "space_group": "Cmcm", "share_of_atoms": 0.133, "formation_energy_eV_per_atom": -0.814, "structure_is_from": "the Materials Project"}, {"formula": "Zr2Ga3", "space_group": "Fdd2", "share_of_atoms": 0.111, "formation_energy_eV_per_atom": -0.686, "structure_is_from": "the Materials Project"}], "energy_above_that_mixture_meV_per_atom": -58}, "structure": {"cell": {"a": 8.665, "c": 5.848}, "sites": [["Zr", "4d", "1/3", "2/3", 0], ["Zr", "6g", 0.2667, 0, 0.25], ["Ga", "2b", 0, 0, 0], ["Sb", "6g", 0.6102, 0, 0.25]], "relaxed_in": "r²SCAN", "before_relaxation": {"source": "a calculated one from the Open Quantum Materials Database", "space_group": "P6_3/mcm", "cell": {"a": 8.684, "c": 5.871}, "sites": [["Zr", "4d", "1/3", "2/3", 0], ["Zr", "6g", 0.2677, 0, 0.25], ["Ga", "2b", 0, 0, 0], ["Sb", "6g", 0.6107, 0, 0.25]]}}, "notes_on_the_results": {"notes": ["The relaxed crystal is itself among the listed phases, one built by analogy with a form of Zr₅AlSb₃.", "No lower state came from starting with parallel spins."]}, "run_times": {"relaxation_and_ground_state": ["The learned potential PET-MAD, first guess at the structure, which DFT may not use (18 atoms): 9 s on 4 vCPUs (AMD EPYC).", "r²SCAN single point, 4 runs (18 atoms): from 10 s (96 k-points, light settings) to 30 s (96 k-points, spin-polarised, light settings) on 4 vCPUs (AMD EPYC), summing to 94 s.", "r²SCAN single point (18 atoms, 324 k-points): 12 s on 16 vCPUs (AMD EPYC).", "r²SCAN relaxation (18 atoms, 175 k-points, 5 steps): 13 s on 16 vCPUs (AMD EPYC).", "r²SCAN single point with band energies (18 atoms, 175 k-points, bands at 78 k-points): 19 s on 16 vCPUs (AMD EPYC).", "r²SCAN single point with density of states (18 atoms, 80 k-points, 640-point k-mesh for the density of states): 14 s on 16 vCPUs (AMD EPYC).", "r²SCAN+SOC single point with density of states (18 atoms, 80 k-points, 640-point k-mesh for the density of states): 41 s on 16 vCPUs (AMD EPYC).", "Together these used 33 vCPU-minutes."]}}